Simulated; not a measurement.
{"formula": "MnC2O4·2H2O", "space_group": "C2/c", "property": "dielectric response", "method": {"name": "r²SCAN+U+rVV10 (U = 1.7 eV on Mn) finite displacements for the vibrations and the Born charges, by forces and Berry phases, and HSE06 perturbation theory for the electronic permittivity, at 0 K, in its magnetic order and averaged over that order's domains", "program": "dft", "known_error": "In our tests of this method on magnetic insulators in which HSE06 gave a value, most of them with a U, the electronic permittivity was typically 5% from the measured one (12 crystals, whose mean errors reached 10%), and the static one typically 7% (15, many measured at room temperature, whose mean errors reached 21%), but no tested crystal was molecular or hydrogen-bonded or was made of layers or chains."}, "notes": ["Perturbation theory here doesn't take r²SCAN with spin, so the electronic permittivity is HSE06's, on the same structure.", "Harmonic stretches of bonds to H lie several per cent above the real ones.", "Any group that turns in the real crystal, and would add to the static permittivity, is held here in one orientation.", "The indices and the reflectance, at normal incidence, hold well below the gap and above the vibrations, and the polarisability is by Clausius and Mossotti's relation. A single permittivity is a mean over directions, and the single index and the reflectance follow from the mean electronic permittivity. The principal indices are listed lowest first, and the birefringence is their spread.", "Tensors have x along a and y in the plane of a and b, and a Born tensor is that of the atom at its site's listed position, with a row for each direction of the field. An element's sites are numbered in the structure's order.", "The listed frequencies are harmonic, at Γ and transverse, with each degenerate set given once. Stability away from Γ wasn't calculated.", "The remaining notes are on the crystal's structure and ground state.", "In our tests on oxides of divalent Mn or Ni, the gap in r²SCAN with a U was mostly too narrow, by up to 1.8 eV.", "r²SCAN+U+rVV10 can choose the wrong magnetic order, or give one to a crystal that really has none."], "structure": {"cell": {"a": 11.062, "b": 5.664, "c": 9.366, "beta": 124.23}, "sites": [["Mn", "4e", 0, 0.0549, 0.25], ["H", "8f", 0.1774, 0.1636, 0.1474], ["H", "8f", 0.2236, 0.3822, 0.6508], ["C", "8f", 0.0513, 0.444, 0.8503], ["O", "8f", 0.0884, 0.3589, 0.4245], ["O", "8f", 0.0892, 0.2464, 0.9229], ["O", "8f", 0.1929, 0.0577, 0.2388]], "relaxed_in": "r²SCAN+U+rVV10 (U = 1.7 eV on Mn)", "starting_structure": "a measured one from the Crystallography Open Database"}, "values": {"static_permittivity": 5.33, "electronic_permittivity": 2.51, "ionic_permittivity": 2.82, "refractive_index": 1.58, "principal_refractive_indices": [1.46, 1.588, 1.693], "birefringence": 0.233, "reflectance_below_the_gap": 0.051, "electronic_polarisability_Å3_per_formula_unit": 9.68, "static_permittivity_tensor": [[4.3, 0, 0.17], [0, 5.48, 0], [0.17, 0, 6.2]], "electronic_permittivity_tensor": [[2.13, 0, 0.02], [0, 2.87, 0], [0.02, 0, 2.52]], "born_charges_e": [{"site": "Mn", "mean": 2.36, "tensor": [[2.22, 0, -0.01], [0, 3.17, 0], [0.02, 0, 1.69]]}, {"site": "H1", "mean": 0.62, "tensor": [[0.38, 0.03, -0.14], [-0.01, 0.5, -0.33], [-0.15, -0.28, 0.97]]}, {"site": "H2", "mean": 0.61, "tensor": [[0.39, -0.02, 0.2], [-0.08, 0.31, -0.14], [0.21, 0.06, 1.14]]}, {"site": "C", "mean": 1.53, "tensor": [[0.46, 0.04, 0.04], [-0.04, 2.95, 0.04], [0.02, 0.02, 1.17]]}, {"site": "O1", "mean": -1.4, "tensor": [[-0.58, 0.01, -0.11], [0.04, -2.2, 0.51], [-0.07, 0.11, -1.41]]}, {"site": "O2", "mean": -1.39, "tensor": [[-0.55, -0.02, 0.03], [0.07, -2.29, 0.57], [0, 0.2, -1.33]]}, {"site": "O3", "mean": -1.15, "tensor": [[-1.2, 0.03, -0.02], [0.07, -0.85, 0.24], [-0.03, 0.12, -1.39]]}], "infrared_active_frequencies_cm-1": [103, 131, 155, 164, 175, 182, 189, 220, 252, 265, 293, 296, 333, 423, 477, 491, 523, 598, 600, 742, 766, 826, 842, 848, 856, 919, 1342, 1459, 1559, 1610, 1642, 1659, 3410, 3441, 3497, 3507], "permittivity_that_each_adds": [0.01, 0.37, 0.07, 0.02, 0.03, 0.21, 0.0, 0.0, 0.03, 0.53, 0.35, 0.11, 0.15, 0.03, 0.08, 0.35, 0.0, 0.03, 0.0, 0.09, 0.06, 0.03, 0.0, 0.04, 0.0, 0.0, 0.03, 0.0, 0.0, 0.03, 0.1, 0.0, 0.02, 0.0, 0.03, 0.01], "other_optical_frequencies_cm-1": [60, 77, 82, 143, 143, 150, 171, 177, 183, 202, 222, 247, 254, 277, 300, 334, 421, 479, 520, 520, 600, 602, 743, 785, 828, 840, 863, 879, 920, 1357, 1459, 1567, 1598, 1629, 1653, 3413, 3415, 3494, 3507], "highest_polar_longitudinal_frequency_cm-1": 3577}, "ground_state": {"method": "r²SCAN+U+rVV10", "program": "dft", "energy_above_hull_meV_per_atom": 49, "magnetic_order": "antiferromagnetic"}, "notes_on_the_results": {"notes": ["Of the 2.82 that the ions add to the mean permittivity, 0.53 comes from the vibration at 265 cm⁻¹ (kinetic energy 78% O and 14% H), 0.37 from that at 131 cm⁻¹ (45% O, 40% Mn and 15% C) and 0.35 from that at 293 cm⁻¹ (45% Mn and 45% O). The polar vibrations' mean frequency, weighted by what each adds and taken over inverse squares, is 237 cm⁻¹.", "The lowest optical vibration's kinetic energy is 42% O, 41% Mn and 17% C, and the highest one's 93% H.", "The structure's symmetry forbids piezoelectricity.", "For comparison, the crystal was relaxed again and calculated wholly in PBEsol, with a U of 3.9 eV on Mn, without dispersion forces. Its volume there is 15.5% larger. Its gap on the k-mesh is then 2.64 eV. That gives a mean electronic permittivity of 2.44 and a static one of 4.88, with the lowest vibration at 46 cm⁻¹. That relaxation, and any run in PBEsol with phonons or Berry phases, count in this record's times, but not in its values.", "The remaining notes are on the crystal's structure and ground state.", "Its volume ends 7% smaller than in the measured structure from which it began. The calculation leaves out thermal and zero-point expansion."]}, "run_times": {"this_property": ["r²SCAN+U+rVV10 finite-difference Γ-point phonons with their ground state (52 atoms, 36 k-points, spin-polarised): 29 min on 16 vCPUs (AMD EPYC).", "r²SCAN+U+rVV10 single point with Berry-phase polarisation, 79 runs (52 atoms, 60 k-points, spin-polarised): 15 to 88 s each on 16 vCPUs, summing to 67 min.", "HSE06 single point (52 atoms, 12 k-points, spin-polarised): 39 s on 16 vCPUs (AMD EPYC).", "HSE06 DFPT permittivity and Born charges with their ground state (52 atoms, 12 k-points, further k-points of its own for the field's response, spin-polarised): 7.1 min on 32 vCPUs (AMD EPYC).", "PBEsol+U single point (52 atoms, 20 k-points, spin-polarised): 7 s on 16 vCPUs (AMD EPYC).", "PBEsol+U relaxation, 3 runs (52 atoms, spin-polarised): from 12 s (20 k-points, 2 steps) to 43 s (20 k-points, 12 steps) on 16 vCPUs (AMD EPYC), summing to 91 s.", "PBEsol+U single point with band energies, 2 runs (52 atoms, 84 k-points, spin-polarised): 40 s (bands at 22 k-points) and 61 s (bands at 83 k-points) on 16 vCPUs (AMD EPYC).", "PBEsol+U DFPT Γ-point phonons, permittivity and Born charges with their ground state (52 atoms, 36 k-points, further k-points of its own for the field's response, spin-polarised): 4.9 min on 16 vCPUs (AMD EPYC).", "Together these used 32 vCPU-hours."]}}